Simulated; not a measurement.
{"formula": "LaIrAl11", "space_group": "C2/m", "property": "plasma frequency and Fermi velocity", "method": {"name": "r²SCAN", "program": "The DFT code and BoltzTraP2 26.3.1", "known_error": "In our tests on 28 metals, its plasma frequencies missed the measured ones by 13% in the median and were mostly too high, most of all in the magnets Fe and FeSn, at 1.7 and 2.6 times the measured."}, "notes": ["BoltzTraP2 interpolated the bands from 5863 irreducible k-points. The sums over the Fermi surface are at 300 K, without spin–orbit coupling. The plasma frequency is Drude's, unscreened. All electrons are taken to have one mean free path λ, which isn't calculated. Correlations that make electrons heavier are left out."], "structure": {"cell": {"a": 5.185, "b": 12.668, "c": 7.233, "beta": 110.4}, "sites": [["La", "2a", 0, 0, 0], ["Ir", "2d", 0, 0.5, 0.5], ["Al", "2c", 0, 0, 0.5], ["Al", "4e", 0.25, 0.25, 0], ["Al", "8j", 0.1114, 0.3893, 0.2321], ["Al", "8j", 0.1837, 0.175, 0.3597]], "relaxed_in": "r²SCAN", "starting_structure": "a calculated one from the Alexandria database"}, "values": {"plasma_frequency_eV": 5.32, "rms_fermi_velocity_1e5_m_per_s": 7.0, "resistivity_times_mean_free_path_1e-16_ohm_m2": 13.3, "lowest_plasma_frequency_eV": 4.28, "highest_plasma_frequency_eV": 6.18, "resistivity_times_mean_free_path_along_best_axis_1e-16_ohm_m2": 10.1, "resistivity_times_mean_free_path_along_worst_axis_1e-16_ohm_m2": 18.6}, "ground_state": {"method": "r²SCAN", "program": "dft", "energy_above_hull_meV_per_atom": 42, "magnetic_order": "none"}, "notes_on_the_results": {"notes": ["The plasma frequency is 6.18 eV at 15° from the normal to the ab plane, 5.32 at 15° from a and 4.28 along b, with a root mean square of 5.32. On their own k-mesh, these sums have 0.38 states per eV and atom at the Fermi level.", "The resistivity times λ is 10.1 × 10⁻¹⁶ Ω m² at 19° from the normal to the ab plane, 13.7 at 19° from a and 18.6 along b, with a harmonic mean of 13.3."]}, "run_times": {"this_property": ["r²SCAN single point with band energies, 13 runs (13 atoms, 240 k-points): from 12 s (bands at 296 k-points) to 26 s (bands at 1,466 k-points) on 16 vCPUs (AMD EPYC), summing to 3.9 min.", "BoltzTraP2, band interpolation and Boltzmann transport, 4 runs (13 atoms): from 6 s (7 bands, 114 irreducible k-points) to 35 s (8 bands, 2,051 irreducible k-points) on 4 vCPUs (AMD EPYC), summing to 60 s.", "BoltzTraP2, band interpolation and Boltzmann transport (13 atoms, 8 bands, 5,863 irreducible k-points): 1.7 min on 32 vCPUs (AMD EPYC).", "Together these used 2.0 vCPU-hours."]}}